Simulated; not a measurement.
{"formula": "SrPdTe", "space_group": "P6_3/mmc", "property": "Bader charges", "method": {"name": "r²SCAN+rVV10, with Bader's analysis of the density", "program": "our DFT code", "known_error": "In our tests on over 100 crystals, our DFT code's and VASP's mean charges of an element differed by 0.01 e in the median, and by about 0.3 e at most, in perchlorates, where our DFT code's match a calculation with all the electrons."}, "notes": ["A Bader charge is not an oxidation state: in a salt it's usually smaller, and in an alloy it also counts how the atoms share the space.", "Our own script averages the atoms' charges, and gives any maximum of the density on a bond between two like atoms of a non-metal or metalloid to those atoms.", "The values leave out spin–orbit coupling.", "The remaining notes are on the crystal's structure and ground state.", "Without spin–orbit coupling, a narrow gap in r²SCAN+rVV10 of a compound of Sb, Te, Hg or Tl can be too wide as well as too narrow.", "With spin–orbit coupling a gap in r²SCAN+rVV10 is usually too narrow, so it needn't be nearer the real one than the gap without."], "values": {"mean_charges_e": {"Sr": 1.45, "Pd": -0.64, "Te": -0.81}, "mean_basin_volumes_Å3": {"Sr": 19.1, "Pd": 25.3, "Te": 33.9}}, "structure": {"cell": {"a": 4.63, "c": 8.432}, "sites": [["Sr", "2a", 0, 0, 0], ["Pd", "2c", "1/3", "2/3", 0.25], ["Te", "2d", "1/3", "2/3", 0.75]], "relaxed_in": "r²SCAN+rVV10", "starting_structure": "a calculated one from the Alexandria database"}, "ground_state": {"method": "r²SCAN+rVV10", "program": "our DFT code", "energy_above_hull_meV_per_atom": 67, "magnetic_order": "none"}, "run_times": {"this_property": ["Our DFT code, r²SCAN+rVV10 single point with Bader charges (6 atoms, 320 k-points): 12 s on 4 vCPUs (AMD EPYC)."]}}